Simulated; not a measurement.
{"series": "Core levels after adsorption of AlMe on the metals, nitrides and oxides that meet in selective deposition", "what_changes": "the surface", "about": "These values are gathered from the members' own records, and the series may have further members that aren't given here. A pair of members is compared in the methods that have both. The methods disagree on it if two put it in opposite orders, each by more than any stated margin, and it's otherwise too close to tell if one is within that margin. Signs are counted likewise. A percentage is null where the mean size is within the margin. Agreement between methods doesn't show that they're right.", "quantities": [{"quantity": "shift from free AlMe's Al bonded to C, in eV", "methods_and_checks": ["Plane-wave PAW DFT in VASP 6.6.1, as the difference of total energies with and without a core hole, corrected on a surface for the hole's periodic images. Each functional takes the same structure, which r²SCAN+rVV10 in our DFT code relaxed, mostly from a learned potential's proposal. Each element's binding energies are tied to one measured line, so the functionals' agreement on their size shows little, and it's their changes between members that test them. The runs have a frozen core, and on our test molecules r²SCAN's 2p shifts of Al, Si, P and S were on average 6 to 7% larger than all-electron PySCF's, by up to 0.6 eV, and some metals' were off by as large a share or more. A small shift whose initial- and final-state parts nearly cancel can be off by a larger one. A member with unlike atoms of an element gives the sort that its note names. Unless the quantity names an element, that atom can be of another element from one member to the next, as the one that binds comes first. Outside metals each face has its own zero, its vacuum level, so a change of binding energy between faces includes that of their potentials, and spectra wouldn't show it as it stands. Members can differ in their site and coverage, and their own records have the known errors."], "members": [{"member": "bare Cu(111)", "note": "2p3/2 of Al in AlMe, bonded to C, and to 3 Cu of the surface; counted from free AlMe's Al bonded to C; its sort is unchecked against measurements", "r²SCAN": -3.24, "RPBE": -3.4, "PBEsol": -3.15}, {"member": "hydroxylated α-Al₂O₃(0001), with 15.3 bridging OH per nm²", "note": "2p3/2 of Al in AlMe, bonded to C, and to 2 O of the surface; counted from free AlMe's Al bonded to C; its own record has a doubt; its sort is unchecked against measurements", "r²SCAN": -4.77, "HSE06": -4.83, "PBEsol": -4.79}, {"member": "α-cristobalite SiO₂(101) with 4.9 single silanols per nm²", "note": "2p3/2 of Al in AlMe, bonded to C, and to O of the surface; counted from free AlMe's Al bonded to C; its sort is unchecked against measurements", "r²SCAN": -2.25, "HSE06": -2.24, "PBEsol": -2.29}], "agreement": {"margin": 0.1, "all methods": {"on_each_member's_sign": {"agree": 3, "disagree": 0}, "on_each_pair's_order": {"agree": 3, "disagree": 0}}, "PBEsol against r²SCAN": {"on_each_member's_sign": {"agree": 3, "disagree": 0}, "on_each_pair's_order": {"agree": 3, "disagree": 0}, "mean_difference": 0.01, "mean_absolute_difference_as_percent_of_the_mean_size": 1.5, "mean_absolute_difference_in_changes_between_members_as_percent_of_their_mean_size": 5.2}, "HSE06 against r²SCAN": {"on_each_member's_sign": {"agree": 2, "disagree": 0}, "on_each_pair's_order": {"agree": 1, "disagree": 0}, "mean_difference": -0.025, "mean_absolute_difference_as_percent_of_the_mean_size": 1.0, "mean_absolute_difference_in_changes_between_members_as_percent_of_their_mean_size": 2.8}}}, {"quantity": "shift from free AlMe's C bonded to 3 H and Al, in eV", "methods_and_checks": ["Plane-wave PAW DFT in VASP 6.6.1, as the difference of total energies with and without a core hole, corrected on a surface for the hole's periodic images. Each functional takes the same structure, which r²SCAN+rVV10 in our DFT code relaxed, mostly from a learned potential's proposal. Each element's binding energies are tied to one measured line, so the functionals' agreement on their size shows little, and it's their changes between members that test them. The runs have a frozen core, and on our test molecules r²SCAN's 2p shifts of Al, Si, P and S were on average 6 to 7% larger than all-electron PySCF's, by up to 0.6 eV, and some metals' were off by as large a share or more. A small shift whose initial- and final-state parts nearly cancel can be off by a larger one. A member with unlike atoms of an element gives the sort that its note names. Unless the quantity names an element, that atom can be of another element from one member to the next, as the one that binds comes first. Outside metals each face has its own zero, its vacuum level, so a change of binding energy between faces includes that of their potentials, and spectra wouldn't show it as it stands. Members can differ in their site and coverage, and their own records have the known errors."], "members": [{"member": "bare Cu(111)", "note": "1s of C in AlMe, bonded to 3 H and Al; counted from free AlMe's C bonded to 3 H and Al; its own record has a doubt; its sort is unchecked against measurements. With a hole in every cell the work function is under 2 eV, so the species probably draws too many electrons.", "r²SCAN": -0.84, "RPBE": -0.96, "PBEsol": -0.79}, {"member": "hydroxylated α-Al₂O₃(0001), with 15.3 bridging OH per nm²", "note": "1s of C in AlMe, bonded to 3 H and Al; counted from free AlMe's C bonded to 3 H and Al; its own record has a doubt; its sort is unchecked against measurements", "r²SCAN": -2.68, "HSE06": -2.69, "PBEsol": -2.63}, {"member": "α-cristobalite SiO₂(101) with 4.9 single silanols per nm²", "note": "1s of C in AlMe, bonded to 3 H and Al; counted from free AlMe's C bonded to 3 H and Al; its sort is unchecked against measurements", "r²SCAN": -1.01, "HSE06": -1.0, "PBEsol": -1.01}], "agreement": {"margin": 0.1, "all methods": {"on_each_member's_sign": {"agree": 3, "disagree": 0}, "on_each_pair's_order": {"agree": 3, "disagree": 0}}, "PBEsol against r²SCAN": {"on_each_member's_sign": {"agree": 3, "disagree": 0}, "on_each_pair's_order": {"agree": 3, "disagree": 0}, "mean_difference": 0.0333, "mean_absolute_difference_as_percent_of_the_mean_size": 2.2, "mean_absolute_difference_in_changes_between_members_as_percent_of_their_mean_size": 2.7}, "HSE06 against r²SCAN": {"on_each_member's_sign": {"agree": 2, "disagree": 0}, "on_each_pair's_order": {"agree": 1, "disagree": 0}, "mean_difference": 0.0, "mean_absolute_difference_as_percent_of_the_mean_size": 0.5, "mean_absolute_difference_in_changes_between_members_as_percent_of_their_mean_size": 1.2}}}, {"quantity": "shift from the substrate's own line, of a surface atom that the species has changed, in eV", "methods_and_checks": ["Plane-wave PAW DFT in VASP 6.6.1, as the difference of total energies with and without a core hole, corrected on a surface for the hole's periodic images. Each functional takes the same structure, which r²SCAN+rVV10 in our DFT code relaxed, mostly from a learned potential's proposal. Each element's binding energies are tied to one measured line, so the functionals' agreement on their size shows little, and it's their changes between members that test them. The runs have a frozen core, and on our test molecules r²SCAN's 2p shifts of Al, Si, P and S were on average 6 to 7% larger than all-electron PySCF's, by up to 0.6 eV, and some metals' were off by as large a share or more. A small shift whose initial- and final-state parts nearly cancel can be off by a larger one. A member with unlike atoms of an element gives the sort that its note names. Unless the quantity names an element, that atom can be of another element from one member to the next, as the one that binds comes first. Outside metals each face has its own zero, its vacuum level, so a change of binding energy between faces includes that of their potentials, and spectra wouldn't show it as it stands. Members can differ in their site and coverage, and their own records have the known errors."], "members": [{"member": "bare Cu(111)", "note": "2p3/2 of surface Cu bonded to 9 Cu, and to Al of the species; its sort is unchecked against measurements", "r²SCAN": 0.17, "RPBE": 0.17, "PBEsol": 0.17}, {"member": "hydroxylated α-Al₂O₃(0001), with 15.3 bridging OH per nm²", "note": "1s of surface O bonded to H and Al, and to Al of the species; its own record has a doubt; its sort is unchecked against measurements", "r²SCAN": 1.12, "HSE06": 1.09, "PBEsol": 1.03}, {"member": "α-cristobalite SiO₂(101) with 4.9 single silanols per nm²", "note": "1s of surface O bonded to H and Si, and to Al of the species; its sort is unchecked against measurements", "r²SCAN": 1.08, "HSE06": 1.06, "PBEsol": 1.05}], "agreement": {"margin": 0.1, "all methods": {"on_each_member's_sign": {"agree": 3, "disagree": 0}, "on_each_pair's_order": {"agree": 2, "disagree": 0, "too_close_to_tell": 1}}, "PBEsol against r²SCAN": {"on_each_member's_sign": {"agree": 3, "disagree": 0}, "on_each_pair's_order": {"agree": 2, "disagree": 0, "too_close_to_tell": 1}, "mean_difference": -0.04, "mean_absolute_difference_as_percent_of_the_mean_size": 5.1, "mean_absolute_difference_in_changes_between_members_as_percent_of_their_mean_size": 9.5}, "HSE06 against r²SCAN": {"on_each_member's_sign": {"agree": 2, "disagree": 0}, "on_each_pair's_order": {"agree": 0, "disagree": 0, "too_close_to_tell": 1}, "mean_difference": -0.025, "mean_absolute_difference_as_percent_of_the_mean_size": 2.3, "mean_absolute_difference_in_changes_between_members_as_percent_of_their_mean_size": null}}}, {"quantity": "Al 2p3/2 binding energy from the clean face's vacuum level, in eV", "methods_and_checks": ["Plane-wave PAW DFT in VASP 6.6.1, as the difference of total energies with and without a core hole, corrected on a surface for the hole's periodic images. Each functional takes the same structure, which r²SCAN+rVV10 in our DFT code relaxed, mostly from a learned potential's proposal. Each element's binding energies are tied to one measured line, so the functionals' agreement on their size shows little, and it's their changes between members that test them. The runs have a frozen core, and on our test molecules r²SCAN's 2p shifts of Al, Si, P and S were on average 6 to 7% larger than all-electron PySCF's, by up to 0.6 eV, and some metals' were off by as large a share or more. A small shift whose initial- and final-state parts nearly cancel can be off by a larger one. A member with unlike atoms of an element gives the sort that its note names. Unless the quantity names an element, that atom can be of another element from one member to the next, as the one that binds comes first. Outside metals each face has its own zero, its vacuum level, so a change of binding energy between faces includes that of their potentials, and spectra wouldn't show it as it stands. Members can differ in their site and coverage, and their own records have the known errors."], "members": [{"member": "hydroxylated α-Al₂O₃(0001), with 15.3 bridging OH per nm²", "note": "2p3/2 of Al in AlMe, bonded to C, and to 2 O of the surface; its own record has a doubt; its sort is unchecked against measurements", "r²SCAN": 76.05, "HSE06": 75.98, "PBEsol": 76.12}, {"member": "α-cristobalite SiO₂(101) with 4.9 single silanols per nm²", "note": "2p3/2 of Al in AlMe, bonded to C, and to O of the surface; its sort is unchecked against measurements", "r²SCAN": 78.56, "HSE06": 78.56, "PBEsol": 78.62}], "agreement": {"margin": 0.1, "all methods": {"on_each_member's_sign": {"agree": 2, "disagree": 0}, "on_each_pair's_order": {"agree": 1, "disagree": 0}}, "HSE06 against r²SCAN": {"on_each_member's_sign": {"agree": 2, "disagree": 0}, "on_each_pair's_order": {"agree": 1, "disagree": 0}, "mean_difference": -0.035, "mean_absolute_difference_as_percent_of_the_mean_size": 0.0, "mean_absolute_difference_in_changes_between_members_as_percent_of_their_mean_size": 2.8}, "PBEsol against r²SCAN": {"on_each_member's_sign": {"agree": 2, "disagree": 0}, "on_each_pair's_order": {"agree": 1, "disagree": 0}, "mean_difference": 0.065, "mean_absolute_difference_as_percent_of_the_mean_size": 0.1, "mean_absolute_difference_in_changes_between_members_as_percent_of_their_mean_size": 0.4}}}, {"quantity": "C 1s binding energy from the clean face's vacuum level, in eV", "methods_and_checks": ["Plane-wave PAW DFT in VASP 6.6.1, as the difference of total energies with and without a core hole, corrected on a surface for the hole's periodic images. Each functional takes the same structure, which r²SCAN+rVV10 in our DFT code relaxed, mostly from a learned potential's proposal. Each element's binding energies are tied to one measured line, so the functionals' agreement on their size shows little, and it's their changes between members that test them. The runs have a frozen core, and on our test molecules r²SCAN's 2p shifts of Al, Si, P and S were on average 6 to 7% larger than all-electron PySCF's, by up to 0.6 eV, and some metals' were off by as large a share or more. A small shift whose initial- and final-state parts nearly cancel can be off by a larger one. A member with unlike atoms of an element gives the sort that its note names. Unless the quantity names an element, that atom can be of another element from one member to the next, as the one that binds comes first. Outside metals each face has its own zero, its vacuum level, so a change of binding energy between faces includes that of their potentials, and spectra wouldn't show it as it stands. Members can differ in their site and coverage, and their own records have the known errors."], "members": [{"member": "hydroxylated α-Al₂O₃(0001), with 15.3 bridging OH per nm²", "note": "1s of C in AlMe, bonded to 3 H and Al; its own record has a doubt; its sort is unchecked against measurements", "r²SCAN": 286.7, "HSE06": 286.68, "PBEsol": 286.85}, {"member": "α-cristobalite SiO₂(101) with 4.9 single silanols per nm²", "note": "1s of C in AlMe, bonded to 3 H and Al; its sort is unchecked against measurements", "r²SCAN": 288.36, "HSE06": 288.37, "PBEsol": 288.47}], "agreement": {"margin": 0.1, "all methods": {"on_each_member's_sign": {"agree": 2, "disagree": 0}, "on_each_pair's_order": {"agree": 1, "disagree": 0}}, "HSE06 against r²SCAN": {"on_each_member's_sign": {"agree": 2, "disagree": 0}, "on_each_pair's_order": {"agree": 1, "disagree": 0}, "mean_difference": -0.005, "mean_absolute_difference_as_percent_of_the_mean_size": 0.0, "mean_absolute_difference_in_changes_between_members_as_percent_of_their_mean_size": 1.8}, "PBEsol against r²SCAN": {"on_each_member's_sign": {"agree": 2, "disagree": 0}, "on_each_pair's_order": {"agree": 1, "disagree": 0}, "mean_difference": 0.13, "mean_absolute_difference_as_percent_of_the_mean_size": 0.0, "mean_absolute_difference_in_changes_between_members_as_percent_of_their_mean_size": 2.4}}}]}